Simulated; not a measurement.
{"material": "amorphous Ge₂₀As₁₉Te₆₁", "family": "infrared chalcogenide glasses", "design": {"base": "Te", "second": "As", "second_percent": 19, "third": "Ge", "third_percent": 20, "fourth": null, "fourth_percent": 0}, "nominal_atomic_percent": {"As": 19.0, "Ge": 20.0, "Te": 61.0}, "method": "One cell of this glass, which learned potentials quenched from the melt and DFT then relaxed. One cell's values scatter about the glass's. The melts were cooled under a load, which was chosen to bring six trial glasses near their measured densities. So fast a quench leaves more disorder than a real glass has, and the composition may really crystallise or unmix. The cells were relaxed in r²SCAN+rVV10 at one k-point, without spin, first by VASP and then more tightly by our DFT code, which moved this cell's atoms by up to 0.46 Å. The density, the neighbours, the spectrum and HSE06's levels are our DFT code's, of the cells as it left them. The moduli, the formation energy and any dielectric constant are VASP's, of the cells as VASP had left them. A cell counts as relaxed if no force is over 0.15 eV/Å. A learned potential proposes how the ions follow a strain or a field, and directions in which it slides are pinned. That can leave one cell's modulus a fifth too high. The moduli are Voigt's averages, an upper bound. Neighbours are counted within 0.4 Å of the sum of their covalent radii but not across four-membered rings, and their means are over the atoms. The mean bond length averages each kind of bond's median. The formation energy is from the elements' crystals and molecules, whose runs had their own cutoff and k-meshes, with no correction. The electrons' responses are plain r²SCAN's. The spectrum is our DFT code's, of independent electrons on a 2×2×2 mesh, with the empty bands raised by HSE06's shift. Tauc's line is fitted where α is 100,000 to 400,000 per cm. The index is at 1550 nm, from that spectrum alone. The index leaves out the defects' absorption, below the Tauc gap or under 0.25 eV in r²SCAN. A nearly gapless cell's index can be a fifth from the others'. In plain r²SCAN this cell's gap is 0.27 eV at Γ, but 0.11 eV on the spectrum's mesh, so a gap at Γ overstates its band gap.", "check_against_measurements": {"summary": "Against measurements on chalcogenide films and glasses, this method's mean error, and its root-mean-square error in a change, were: density 3% low and 4% (32 cases, and 1 with no value); Young's modulus 14% low and 20% (32 cases); index 7% high and 11% (18 cases); dielectric constant κ 4% high and 24% (8 cases, and 2 with no value); Tauc gap 22% low and 29% (27 cases). Over amorphous materials of all sorts, they were 1% high and 2% for 50 bond lengths, and 1% high and 13% for 53 coordination numbers. Between like materials the Tauc gap did no better than predicting no change. There were too few cases to judge dielectric constant κ. No formation energy or thermal conductivity was compared. The check didn't have our DFT code's relaxation, spectra and levels, so the errors with those are untested.", "properties": {"density": {"bar": "met", "least_change_taken_as_resolved": "10%"}, "Young's modulus": {"bar": "missed, with an error in a change of 20%, against a bar of 13% and 44% for predicting no change", "least_change_taken_as_resolved": "22%"}, "refractive index": {"bar": "missed, with an error in a change of 11%, against a bar of 3.5% and 22% for predicting no change", "least_change_taken_as_resolved": "13%"}, "mean bond length": {"bar": "missed, with an error in a change of 2.7% among films, against a bar of 2% and 22% for predicting no change", "least_change_taken_as_resolved": "4%"}, "mean coordination number": {"bar": "missed, with an error in a change of 13% (15% among films), against a bar of 10% and 69% for predicting no change", "least_change_taken_as_resolved": "17%"}}, "failed": {"Tauc gap, between like materials": "an error in a change of 29%, against a bar of 9% and 24% for predicting no change"}}, "atoms_in_the_cell": {"As": 20, "Ge": 20, "Te": 62}, "density_g_per_cm3": 5.485, "youngs_modulus_gpa": null, "mean_coordination": 2.686, "mean_bond_length_angstrom": 2.667, "formation_energy_ev_per_atom": 0.083, "refractive_index": 4.57, "tauc_gap_ev": 0.596, "bulk_modulus_gpa": null, "shear_modulus_gpa": null, "hse06_gap_between_levels_at_gamma_ev": 0.427, "failures": ["It gave no response to a field. As VASP had left it, its gap in r²SCAN is under 0.25 eV, which is too narrow for a finite field."], "structure_from_the_learned_potential": {"cubic_cell_side_angstrom": 14.781, "positions_angstrom": {"As": [[0.78, 13.312, 12.049], [5.425, 12.771, 0.67], [12.167, 4.815, 1.103], [1.734, 14.767, 6.563], [11.962, 10.211, 1.308], [4.693, 12.241, 3.002], [4.518, 9.487, 14.316], [10.911, 2.703, 0.788], [11.067, 3.825, 9.148], [7.537, 13.782, 1.562], [10.438, 4.202, 6.762], [7.756, 10.483, 3.82], [1.632, 1.615, 10.022], [6.488, 10.553, 11.018], [2.643, 8.65, 3.355], [11.71, 5.75, 3.4], [4.075, 13.869, 9.493], [1.725, 0.801, 12.376], [13.664, 11.404, 5.832], [1.632, 14.137, 8.998]], "Ge": [[11.423, 8.578, 13.265], [13.413, 8.815, 10.227], [10.933, 11.642, 3.198], [1.178, 8.872, 5.341], [3.637, 3.256, 0.665], [14.337, 3.793, 1.632], [4.739, 8.636, 4.583], [13.773, 0.204, 0.307], [12.537, 11.702, 13.86], [10.073, 13.521, 4.773], [8.012, 1.385, 4.555], [8.774, 3.767, 1.463], [7.43, 1.271, 9.024], [2.361, 2.995, 3.829], [4.428, 2.427, 6.839], [8.187, 3.508, 12.676], [13.421, 12.075, 9.373], [6.531, 7.752, 8.883], [14.422, 5.021, 9.867], [1.917, 6.558, 1.082]], "Te": [[0.731, 5.176, 3.531], [4.333, 9.157, 8.436], [10.08, 1.429, 9.681], [13.367, 13.786, 7.321], [7.862, 5.396, 14.423], [10.085, 9.684, 4.798], [10.312, 10.782, 12.555], [10.174, 6.789, 7.221], [12.969, 13.714, 11.395], [7.056, 9.646, 13.413], [6.796, 2.217, 2.324], [4.324, 1.724, 9.643], [7.462, 13.312, 8.236], [14.032, 9.075, 13.387], [13.404, 5.478, 12.234], [6.599, 8.318, 2.818], [12.741, 4.3, 5.444], [3.845, 0.097, 0.423], [0.685, 10.484, 9.599], [11.439, 13.816, 0.654], [8.78, 14.75, 14.236], [13.4, 12.71, 3.574], [9.156, 5.205, 3.592], [5.643, 6.049, 10.648], [1.506, 11.353, 6.141], [3.701, 14.688, 3.301], [13.514, 8.682, 4.588], [8.559, 11.327, 1.357], [11.679, 10.277, 8.771], [10.445, 13.381, 7.415], [1.257, 4.247, 14.429], [1.423, 6.921, 7.114], [2.434, 11.025, 2.315], [4.715, 4.337, 4.416], [14.348, 1.371, 2.589], [5.455, 10.55, 6.176], [4.367, 14.529, 6.263], [7.847, 4.368, 10.219], [3.9, 13.798, 12.131], [13.451, 2.764, 8.966], [4.351, 3.449, 12.886], [13.768, 1.827, 13.109], [13.534, 6.932, 8.239], [7.303, 2.706, 6.739], [3.024, 10.367, 12.36], [0.543, 12.897, 14.647], [2.203, 4.942, 10.013], [10.42, 8.138, 0.884], [10.63, 2.619, 12.894], [4.277, 6.506, 6.173], [10.558, 1.28, 4.167], [4.506, 5.818, 1.516], [11.028, 6.685, 11.489], [7.451, 6.745, 6.662], [14.19, 8.863, 1.545], [7.716, 12.915, 11.027], [3.898, 6.968, 13.725], [1.446, 2.628, 6.405], [8.42, 9.257, 9.775], [7.379, 13.642, 4.918], [6.477, 1.536, 12.979], [2.754, 7.91, 10.857]]}}, "structure_relaxed_by_dft": {"cubic_cell_side_angstrom": 14.871, "positions_angstrom": {"As": [[0.803, 13.434, 12.128], [5.526, 12.788, 0.428], [12.27, 4.817, 1.183], [1.99, 0.217, 6.768], [12.079, 10.243, 1.11], [4.765, 11.916, 2.666], [4.728, 9.321, 14.384], [10.946, 2.74, 0.841], [11.073, 3.742, 9.205], [7.532, 13.708, 1.595], [10.519, 4.045, 6.781], [7.746, 10.467, 3.669], [1.651, 1.724, 10.32], [6.429, 10.349, 11.003], [2.627, 8.565, 3.364], [11.847, 5.7, 3.522], [4.142, 14.165, 9.777], [1.64, 0.82, 12.672], [13.975, 11.734, 5.874], [1.756, 14.363, 9.204]], "Ge": [[11.199, 8.788, 12.989], [13.673, 9.216, 10.136], [11.043, 11.618, 3.113], [1.272, 9.08, 5.4], [3.465, 3.278, 0.861], [14.444, 3.737, 1.696], [4.792, 8.626, 4.498], [13.715, 0.198, 0.311], [12.475, 11.91, 13.52], [10.227, 13.507, 4.746], [8.116, 1.323, 4.6], [8.813, 3.799, 1.541], [7.505, 1.101, 9.088], [2.392, 2.896, 4.131], [4.388, 3.079, 7.326], [8.184, 3.609, 12.72], [13.628, 12.309, 9.335], [6.536, 7.748, 8.857], [14.53, 5.028, 10.205], [1.882, 6.615, 1.263]], "Te": [[0.768, 5.055, 3.654], [4.417, 9.291, 8.371], [10.168, 1.316, 9.81], [13.607, 14.006, 7.268], [7.815, 5.395, 14.589], [10.024, 9.756, 4.766], [10.118, 11.069, 12.462], [10.151, 6.637, 7.065], [13.02, 13.819, 11.387], [7.101, 9.158, 13.215], [6.873, 2.183, 2.402], [4.28, 1.993, 9.956], [7.68, 13.275, 8.212], [13.81, 9.381, 12.793], [13.283, 5.645, 12.434], [6.682, 8.206, 2.777], [12.887, 4.31, 5.606], [3.919, 0.039, 0.587], [0.845, 10.743, 9.622], [11.379, 13.767, 0.607], [8.902, 0.162, 14.546], [13.516, 12.75, 3.556], [9.297, 5.194, 3.678], [5.559, 6.126, 10.69], [1.753, 11.623, 5.951], [3.876, 14.298, 3.321], [13.672, 8.691, 4.604], [8.55, 11.292, 1.22], [11.797, 10.544, 8.807], [10.627, 13.47, 7.439], [1.193, 4.371, 14.56], [1.344, 7.11, 7.243], [2.453, 10.778, 2.021], [4.737, 4.36, 4.478], [14.457, 1.27, 2.565], [5.531, 10.572, 6.061], [4.588, 0.605, 6.37], [7.819, 4.466, 10.271], [3.789, 13.89, 12.337], [13.513, 2.822, 9.174], [4.403, 3.343, 13.243], [13.785, 1.852, 13.245], [13.662, 7.002, 8.601], [7.393, 2.589, 6.816], [3.46, 10.481, 12.405], [0.372, 12.935, 14.682], [2.221, 5.003, 10.257], [10.544, 8.183, 0.613], [10.613, 2.664, 13.025], [4.207, 6.579, 6.12], [10.672, 1.184, 4.118], [4.445, 5.802, 1.553], [10.945, 6.744, 11.366], [7.405, 6.554, 6.698], [14.164, 8.833, 1.88], [7.37, 12.877, 11.054], [3.69, 6.94, 13.821], [1.553, 2.815, 6.765], [8.507, 9.195, 9.714], [7.539, 13.654, 4.989], [6.529, 1.54, 13.033], [2.894, 8.077, 10.948]]}}, "structure_as_vasp_had_left_it": {"cubic_cell_side_angstrom": 14.884, "positions_angstrom": {"As": [[0.802, 13.417, 12.156], [5.515, 12.919, 0.654], [12.276, 4.844, 1.141], [1.956, 0.071, 6.785], [12.092, 10.244, 1.117], [4.75, 12.277, 2.965], [4.666, 9.339, 14.406], [10.975, 2.747, 0.827], [11.14, 3.786, 9.186], [7.597, 13.855, 1.672], [10.534, 4.094, 6.774], [7.709, 10.524, 3.713], [1.709, 1.67, 10.307], [6.41, 10.344, 11.034], [2.646, 8.691, 3.366], [11.839, 5.74, 3.478], [4.067, 13.972, 9.809], [1.71, 0.776, 12.68], [13.944, 11.732, 5.882], [1.692, 14.303, 9.254]], "Ge": [[11.225, 8.748, 13.008], [13.68, 9.196, 10.146], [11.018, 11.658, 3.079], [1.27, 9.099, 5.414], [3.514, 3.274, 0.764], [14.448, 3.758, 1.672], [4.792, 8.635, 4.531], [13.738, 0.196, 0.313], [12.49, 11.895, 13.581], [10.272, 13.54, 4.761], [8.127, 1.336, 4.611], [8.829, 3.795, 1.509], [7.535, 1.114, 9.131], [2.358, 2.895, 4.028], [4.434, 2.894, 7.145], [8.229, 3.583, 12.701], [13.627, 12.3, 9.376], [6.56, 7.743, 8.87], [14.594, 5.004, 10.162], [1.921, 6.642, 1.201]], "Te": [[0.758, 5.075, 3.644], [4.412, 9.246, 8.398], [10.219, 1.363, 9.804], [13.586, 13.998, 7.302], [7.835, 5.383, 14.557], [9.998, 9.849, 4.81], [10.141, 11.036, 12.482], [10.184, 6.694, 7.031], [13.028, 13.824, 11.422], [7.081, 9.268, 13.308], [6.875, 2.184, 2.395], [4.349, 1.792, 9.862], [7.672, 13.288, 8.263], [13.828, 9.355, 12.804], [13.364, 5.605, 12.415], [6.675, 8.252, 2.793], [12.889, 4.347, 5.565], [3.865, 0.136, 0.555], [0.837, 10.729, 9.644], [11.384, 13.803, 0.606], [8.903, 0.194, 14.535], [13.514, 12.78, 3.567], [9.291, 5.214, 3.642], [5.6, 6.09, 10.685], [1.71, 11.641, 6.015], [3.748, 14.714, 3.379], [13.689, 8.697, 4.592], [8.492, 11.374, 1.268], [11.801, 10.531, 8.822], [10.626, 13.469, 7.473], [1.2, 4.392, 14.55], [1.359, 7.097, 7.221], [2.55, 11.001, 2.17], [4.724, 4.325, 4.468], [14.426, 1.294, 2.579], [5.526, 10.57, 6.123], [4.55, 0.32, 6.363], [7.86, 4.44, 10.245], [3.782, 13.835, 12.382], [13.563, 2.817, 9.105], [4.412, 3.363, 13.132], [13.828, 1.865, 13.276], [13.679, 6.99, 8.597], [7.383, 2.584, 6.839], [3.366, 10.444, 12.412], [0.376, 12.934, 14.725], [2.276, 4.954, 10.169], [10.548, 8.186, 0.626], [10.668, 2.641, 13.015], [4.213, 6.556, 6.144], [10.684, 1.229, 4.147], [4.486, 5.811, 1.532], [10.988, 6.678, 11.399], [7.438, 6.596, 6.683], [14.211, 8.872, 1.869], [7.338, 12.878, 11.092], [3.737, 6.915, 13.799], [1.512, 2.679, 6.663], [8.5, 9.217, 9.757], [7.567, 13.676, 5.014], [6.539, 1.532, 13.003], [2.858, 8.006, 10.969]]}}, "notes_on_the_results": {"why_null": "Values of youngs_modulus_gpa, bulk_modulus_gpa and shear_modulus_gpa that aren't known to be sound are left out."}, "run_times": ["melt and quench on a learned NEP in LAMMPS, and an anneal on PET-MAD-S 1.6, 6 runs (98 to 102 atoms): 970 to 1,020 s each on 4 vCPUs (AMD EPYC).", "r²SCAN+rVV10 relaxation in our DFT code, 6 runs (98 to 102 atoms): 82 to 458 s each on 8 vCPUs (AMD EPYC, Intel Xeon).", "r²SCAN optical spectrum and HSE06 levels in our DFT code, 6 runs (98 to 102 atoms): 117 to 165 s each on 16 vCPUs (AMD EPYC)."]}